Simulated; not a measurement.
{"formula": "BaFe(SeO4)2", "space_group": "P-1", "property": "Bader charges", "method": {"name": "r²SCAN+U (U = 2.5 eV on Fe), with Bader's analysis of the density", "program": "our DFT code", "known_error": "In our tests on over 100 crystals, our DFT code's and VASP's mean charges of an element differed by 0.01 e in the median, and by about 0.3 e at most, in perchlorates, where our DFT code's match a calculation with all the electrons."}, "notes": ["A Bader charge is not an oxidation state: in a salt it's usually smaller, and in an alloy it also counts how the atoms share the space.", "Our own script averages the atoms' charges, and gives any maximum of the density on a bond between two like atoms of a non-metal or metalloid to those atoms.", "The remaining notes are on the crystal's structure and ground state.", "The crystal's structure is within 0.1 Å of space group R-3.", "In our tests on oxides, the gap in r²SCAN with a U missed measured ones by 0.5 eV on average, and was about as often too wide as too narrow.", "r²SCAN+U can choose the wrong magnetic order, or give one to a crystal that really has none.", "With a U, an order of the d orbitals can distort a crystal far more than it really does."], "caution": "The crystal's structure or ground state is in some doubt; see the notes after the results.", "structure": {"cell": {"a": 5.038, "b": 5.061, "c": 8.101, "alpha": 108.05, "beta": 90.21, "gamma": 119.64}, "sites": [["Ba", "1a", 0, 0, 0], ["Fe", "1f", 0.5, 0, 0.5], ["Se", "2i", 0.2426, 0.4868, 0.729], ["O", "2i", 0.0949, 0.8609, 0.3303], ["O", "2i", 0.2263, 0.7608, 0.6674], ["O", "2i", 0.3161, 0.6322, 0.9476], ["O", "2i", 0.4676, 0.5615, 0.3317]], "relaxed_in": "r²SCAN+U (U = 2.5 eV on Fe)", "starting_structure": "a calculated one from the Alexandria database"}, "values": {"mean_charges_e": {"Ba": 1.7, "Fe": 1.58, "Se": 2.93, "O": -1.14}, "mean_basin_volumes_Å3": {"Ba": 24.2, "Fe": 9.6, "Se": 8.2, "O": 14.7}}, "ground_state": {"method": "r²SCAN+U", "program": "our DFT code", "energy_above_hull_meV_per_atom": 66, "magnetic_order": "ferromagnetic", "kind_of_order_is_decided_in_this_method": false}, "notes_on_the_results": {"notes": ["The remaining notes are on the crystal's structure and ground state.", "The crystal's relaxation began in space group R-3 with 12 atoms in the primitive cell, and didn't keep that symmetry.", "The magnetic order is undecided, since the lowest states are too close to rank with confidence.", "The gap depends on the order: in r²SCAN+U and on the same k-points, another state, with opposed spins and no net moment, has a gap that is 0.07 eV wider."]}, "run_times": {"this_property": ["Our DFT code, r²SCAN+U single point with Bader charges (12 atoms, 256 k-points, spin-polarised): 38 s on 16 vCPUs (AMD EPYC)."]}}